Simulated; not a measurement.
{"molecule": "Bi(OMe)2", "what": "The cross section and rate for the ionisation of dimethoxobismuth by electrons, with its polarisability, in the gas", "formula": "C2H6BiO2", "ligands": {"OMe": "methoxo"}, "about": "Each species is calculated as one molecule in vacuum, in its lowest form found. Molecules are chosen to fill series, and some have never been made.", "series": ["The ions of M(OMe)2, in the gas", "The ions of BiX2, in the gas", "The ions of Bi(OMe)ₙ, in the gas"], "method": {"structure": "The lowest form found of the neutral, a doublet, from starts that the learned potential OrbMol-v2 proposed. It was relaxed in ωB97X-D3(BJ), in PySCF.", "cross_section": "The binary-encounter-Bethe (BEB) model of Kim and Rudd (Phys. Rev. A 50, 3954), a formula with no fitted constant, on the binding and kinetic energies of Hartree–Fock orbitals from PySCF 2.15.1. Those are in def2-TZVP. The level with the largest share (93%) of the orbital that ωB97X-D3(BJ)'s ion lacks is moved to ωB97M-V's vertical ionisation energy, as is any that lies above that, and the others keep Hartree–Fock's energies, which are often too deep. The rates depend strongly on those levels, so they're rougher than the peak. It's the total over all the ions that a collision gives, but leaves out excitation followed by autoionisation. Orbitals of like energies are listed together. Atoms beyond Ne have that basis uncontracted, and SBKJC core potentials, after Huo and Kim (Chem. Phys. Lett. 319, 576). Ionisation from those cores is left out.", "on_G₀W₀'s_levels": "The same sum, on ωB97X-D3(BJ)'s orbitals in that basis, with their binding energies from PySCF's G₀W₀ (density-fitted, by analytic continuation), and with no level moved. Each estimates a band of the photoelectron spectrum, without spin–orbit coupling, though beyond about 20 eV a real band often breaks up into satellites. Levels that DFT puts deeper than 40 eV only keep DFT's energies, and are marked so. A level's make-up is Löwdin's, in the free atoms' orbitals. Each spin has levels of its own, which only roughly stand for the ion's multiplets.", "dipole_and_polarisability": "ωB97M-V without its VV10 term, in PySCF, with all electrons in x2c-TZVPPall and diffuse functions. The polarisability is the electronic part alone, from the dipole in small static fields."}, "checks_against_measurements": ["On 13 measured peak cross sections of main-group molecules (etchants, CO2 and halides of Si, Ga, Ge and Sn), BEB on Hartree–Fock's levels is off by a mean of 1.54 Å² (20.6%), and it misses the limits that were set beforehand (20% in values, 50% in their differences, and 85% of those with the right sign). Its mean signed error is -9.8%, and its largest is 3.71 Å². Its differences between related molecules are 38% off, and 10 of the 11 that are clearly not zero have the right sign. On those 13, BEB on G₀W₀'s levels is off by 22.7%, and misses the limits too. On 7 more (alcohols, oxides of nitrogen and C2H2), which are too few to judge, the two are off by 12.5% and 20.6%, or 16.1% and 19.5% with a rough value for SiMe4.", "The rates, and the cross sections away from the peak, aren't checked.", "On 240 measured photoelectron bands up to 20 eV, of 50 small closed-shell molecules with no metal (matched in order), G₀W₀ is off by a mean of 0.24 eV (1.6%) and at most 1.0 eV, which passes the limit of 3% that was set beforehand. On 58 measured first bands of closed shells, many with heavy atoms, G₀W₀ is off by a mean of 0.15 eV (1.3%) and at most 0.5 eV, which passes the limit of 3% that was set beforehand. Radicals' aren't checked.", "On 16 measured polarisabilities (of hydrides, halides, three metallocenes and OsO4), ωB97M-V is off by a mean of 0.31 Å³ (3.6%), which passes the limit of 6% that was set beforehand, as do its trends. It had no case like this one, so this counts as unchecked."], "vertical_ionisation_energy_eV": {"ωB97M-V": 7.66, "PBE0-D3(BJ)": 7.59, "r²SCAN-D4": 7.55, "B2GP-PLYP-D3(BJ)": 7.5, "CCSD(T)": 7.51}, "Hartree–Fock_orbitals_[binding_eV,kinetic_eV,electrons]": [[8.2, 16.9, 1, "moved to the ionisation energy"], [10.9, 45.9, 1], [11.3, 47.9, 1], [11.5, 54.1, 2], [11.8, 47.0, 3], [12.2, 45.3, 1], [14.2, 42.3, 1], [14.6, 44.5, 1], [15.9, 35.1, 4], [15.9, 46.0, 2], [16.8, 33.0, 4], [19.7, 28.4, 1], [20.7, 25.9, 1], [24.5, 40.1, 4], [35.4, 68.5, 4], [306.4, 436.0, 4], [558.6, 794.5, 4]], "BEB_cross_section_Å²": {"8 eV": 0.0604, "10 eV": 0.427, "12 eV": 0.867, "15 eV": 2.13, "20 eV": 4.68, "30 eV": 8.66, "50 eV": 12.0, "70 eV": 12.8, "100 eV": 12.6, "200 eV": 10.1, "500 eV": 5.98, "1000 eV": 3.64}, "its_peak": {"eV": 76, "Å²": 12.9}, "BEB_rate_coefficient_for_Maxwellian_electrons_m³_per_s": {"kT = 2 eV": {"value": 5.5e-16, "with_the_methods'_highest_and_lowest_ionisation_energies": [5.5e-16, 5.9e-16]}, "kT = 3 eV": {"value": 3.3e-15, "with_the_methods'_highest_and_lowest_ionisation_energies": [3.3e-15, 3.5e-15]}, "kT = 5 eV": {"value": 1.8e-14, "with_the_methods'_highest_and_lowest_ionisation_energies": [1.8e-14, 1.9e-14]}, "kT = 10 eV": {"value": 9e-14, "with_the_methods'_highest_and_lowest_ionisation_energies": [9e-14, 9.1e-14]}}, "on_G₀W₀'s_levels": {"G₀W₀_levels_[binding_eV,kinetic_eV,electrons,make-up]": [[7.7, 20.1, 1, "83% Bi 6p"], [9.8, 55.3, 1, "75% O 2p"], [10.1, 56.8, 3, "77% O 2p"], [10.7, 44.1, 1, "53% O 2p"], [10.7, 46.7, 2, "57% O 2p"], [10.9, 45.7, 1, "54% O 2p"], [13.2, 48.1, 1, "46% O 2p"], [13.5, 49.3, 1, "48% O 2p"], [14.6, 45.4, 2, "48% O 2p, 29% C 2p"], [14.8, 32.7, 4, "50% C 2p, 26% H 1s"], [15.4, 35.3, 2, "41% C 2p, 32% O 2p"], [15.5, 29.7, 2, "48% C 2p, 24% H 1s"], [18.3, 28.6, 1, "47% Bi 6s"], [18.9, 29.1, 1, "48% Bi 6s"], [21.7, 43.8, 2, "36% C 2s, 32% H 1s"], [22.0, 36.5, 2, "33% C 2s, 25% H 1s"], [29.8, 68.2, 4, "66% O 2s"], [280.4, 435.6, 4, "99% C 1s", "DFT's"], [522.3, 793.9, 4, "100% O 1s", "DFT's"]], "BEB_cross_section_Å²": {"8 eV": 0.0401, "10 eV": 0.379, "12 eV": 1.24, "15 eV": 2.76, "20 eV": 5.92, "30 eV": 10.4, "50 eV": 14.0, "70 eV": 14.7, "100 eV": 14.3, "200 eV": 11.4, "500 eV": 6.69, "1000 eV": 4.06}, "its_peak": {"eV": 73, "Å²": 14.7}, "BEB_rate_coefficient_for_Maxwellian_electrons_m³_per_s": {"kT = 2 eV": 6.5e-16, "kT = 3 eV": 4.2e-15, "kT = 5 eV": 2.3e-14, "kT = 10 eV": 1.1e-13}, "agreement": "Its first level, at 7.74 eV, is 2% above ωB97M-V's vertical ionisation energy without its spin–orbit shift. Its peak is 15% above that on Hartree–Fock's levels, and its rate at kT = 3 eV is 25% above theirs."}, "in_ωB97M-V": {"dipole_moment_D": 1.3, "mean_polarisability_Å³": 11.9}, "atoms_in_ωB97X-D3(BJ)_Å": "Bi 0.000 0.000 0.000; C 2.897 -0.064 0.813; O 1.908 0.738 0.195; H 2.830 -1.115 0.506; H 3.881 0.317 0.521; H 2.821 -0.019 1.907; C 1.411 -1.729 -2.018; O 0.562 -1.767 -0.887; H 0.849 -1.494 -2.931; H 2.214 -0.990 -1.910; H 1.867 -2.716 -2.139", "run_times": ["ωB97X-D3(BJ) relaxations of a neutral species, with its vibrations, and its single points in four functionals and with spin–orbit coupling, and its ions at that structure, its Hartree–Fock orbitals and its dipole in small fields, in PySCF (11 atoms): 695 s on 8 vCPUs (AMD EPYC).", "ωB97X-D3(BJ) single points of a neutral and its cation, with the neutral's Hartree–Fock orbitals and G0W0 levels, in PySCF (11 atoms): 88 s on 4 vCPUs (AMD EPYC)."]}